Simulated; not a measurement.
{"property": "how strain changes a hop's barrier", "host": "silicon", "formula": "Si", "defect": "Al on a site of Si paired with a vacancy of Si", "symbol": "Al_Si–v_Si", "method": "Plane-wave PAW DFT, in a supercell of 256 sites with one k-point away from Γ, Gaussian smearing of 0.01 eV and no symmetry, at 0 K and without vibrations, dispersion or spin–orbit coupling. The starts are the lowest form and the highest saddle of the lowest path for long-range travel that a search with elastic bands had found in r²SCAN, without strain and with an older build. That path keeps the vacancy within 4.6 Å of the guest. r²SCAN relaxed the atoms to 0.005 eV/Å without strain, and to 0.01 at each strain of the series. The saddle, to twice those forces, came from a minimum-mode search that tested its curvature and order once but not its ends, and was mostly followed by relaxations across that mode and our own Newton steps along it. HSE06, PBEsol and DD-r²SCAN each moved the atoms again, without strain. Each method has its own lattice and elastic constants, and its cutoff's middle is 450 eV in r²SCAN, 390 eV in HSE06, 390 eV in PBEsol and 450 eV in DD-r²SCAN. DD-r²SCAN is a dielectric-dependent global hybrid on r²SCAN, whose 8.5% of exact exchange is the inverse of r²SCAN's optical permittivity. Each relaxed cell was searched for lower electronic states, with an open shell's net spin held. A strained one starts from the unstrained structure and magnetic order, so another form may come lower under strain. Dipoles come from the stress less the perfect supercell's, averaged over the defect's own symmetry.", "known_error": "This kind missed its check against measurements. The main methods missed five measured migration volumes, all small, by 93% of their mean size on average. Only one was in a host with a gap, germanium, where r²SCAN has the right sign but over twice the size. No saddle's anisotropy was checked. A migration volume can depend on the supercell's size, mostly in oxides and Ge. In r²SCAN a larger supercell changed 13 of 77 migration volumes by over 10% and 0.5 Å³, with a median of 19% among those. Ten of them were among the 32 in oxides, and two among the five in Ge.", "definitions": "Strain and stress are positive in tension. The conventional cell's a lies along x and its b in the plane of x and y, and tensors are listed as xx, yy, zz, yz, xz and xy. The elastic dipole is minus the formation energy's slope in the strain, with the atoms' chemical potentials fixed. The relaxation volume is that energy's slope in the pressure, where 1 Å³ is 6.24 meV/GPa. It's the crystal's change of volume at a fixed number of sites. An atom's listed neighbours are only its nearest, and may leave out bonds that are over about a tenth longer. So these volumes and the series leave out the new site that a vacancy's atom may take elsewhere, which its formation volume and enthalpy would include. The barrier is the saddle's energy over the lowest form's, which needn't lie beside it, and leaves out the defect's formation. The migration dipole is the saddle's less the mean over the lowest form's orientations, and a positive migration volume means that pressure raises the barrier. Under biaxial strain the crystal is a film on the named plane with a free face, and under uniaxial stress a bar along the named direction with free sides, both by linear elasticity. Slopes are for the printed orientation under each equivalent plane or direction. The series takes at each sign the one that lowers the energy most, as if the defect could turn, and does so for the form and the saddle separately, so it gives the easiest copy of this hop, which needn't be enough for long-range travel. The barrier's slopes hold only while a strain splits the lowest form's orientations by less than kT.", "notes": ["This charge needn't be the stable one at a given Fermi level.", "HSE06 has no value for the lowest form, since an atom moved 0.39 Å from r²SCAN's structure."], "host_crystal": {"space_group": "Fd-3m", "a_b_c_Å": {"r²SCAN": [5.444, 5.444, 5.444], "HSE06": [5.439, 5.439, 5.439], "PBEsol": [5.432, 5.432, 5.432], "DD-r²SCAN": [5.438, 5.438, 5.438]}, "volume_per_atom_Å3": {"r²SCAN": 20.17, "HSE06": 20.11, "PBEsol": 20.04, "DD-r²SCAN": 20.1}, "bulk_modulus_GPa": {"r²SCAN": 97, "HSE06": 98, "PBEsol": 94, "DD-r²SCAN": 99}, "elastic_constants_in_r²SCAN_GPa": {"C11": 168, "C12": 61, "C44": 81}, "band_gap_eV": {"r²SCAN": 0.77, "HSE06": 1.14, "PBEsol": 0.47, "DD-r²SCAN": 1.13}, "gap_under_pressure_meV_per_GPa": {"r²SCAN": -17.7, "HSE06": -17.8, "PBEsol": -18.8, "DD-r²SCAN": -17.0}}, "lowest_form": {"charge": 0, "net_spin_μB": 1, "structure_in_r²SCAN": {"point_group_within_0.04_Å": "2/m", "in_words": "One Al lies between the sites, with 6 Si at 2.76 to 2.80 Å. A site of Si, which in the perfect crystal has 4 neighbours at a mean 2.36 Å, is empty, with 3 Si at 2.19 to 2.22 Å from its middle. A second has the same distances. The largest moments, in μB, are 0.12 on Si, 0.12 on Si, 0.11 on Si and 0.11 on Si.", "nearest_atoms_Å": ["Al 0.00 0.00 0.00", "Si -1.90 0.70 -1.87", "Si 1.90 -0.70 1.87", "Si -0.70 1.91 1.87", "Si 0.70 -1.91 -1.87", "Si 1.91 1.92 -0.70", "Si -1.91 -1.91 0.70"]}, "Bader_charges_and_volumes_in_r²SCAN": "Al +1.46 e and 11.8 Å³", "elastic_dipole_eV": {"r²SCAN": [-11.3, -11.3, -13.5, -3.4, -3.4, -6.7], "PBEsol": [-12.7, -12.7, -14.7, -2.6, -2.6, -5.9], "DD-r²SCAN": [-11.5, -11.5, -13.7, -3.6, -3.6, -6.8]}, "relaxation_volume_Å3": {"r²SCAN": -19.9, "PBEsol": -22.9, "DD-r²SCAN": -19.8}}, "saddle": {"charge": 0, "net_spin_μB": 1, "structure_in_r²SCAN": {"point_group_within_0.04_Å": "1", "in_words": "One Al has 4 Si at 2.40 to 2.45 Å, and lies on a site of Si, which in the perfect crystal has 4 neighbours at a mean 2.36 Å. One Si lies between the sites, with 1 Si at 2.54 Å and 4 Si at 2.70 to 2.76 Å. A site of Si, which in the perfect crystal has 4 neighbours at a mean 2.36 Å, is empty, with 3 Si at 2.15 to 2.22 Å from its middle. A site of Si, which in the perfect crystal has 4 neighbours at a mean 2.36 Å, is empty, with 3 Si at 2.16 to 2.28 Å from its middle. The largest moments, in μB, are 0.31 on Si.", "nearest_atoms_Å": ["Si -0.61 -0.24 0.75", "Al 1.55 0.51 -2.51", "Si -2.31 1.75 1.55", "Si 0.18 1.80 -0.93", "Si -1.18 -1.99 2.73", "Si 1.40 -2.02 0.17", "Si -2.34 -0.89 -1.01", "Si 1.49 0.56 2.84", "Si 2.96 -0.83 -1.12", "Si 0.16 -0.88 -3.92", "Si 2.95 1.96 -3.90"]}, "Bader_charges_and_volumes_in_r²SCAN": "Al +1.94 e and 7.8 Å³; Si +0.00 e and 21.7 Å³", "elastic_dipole_eV": {"r²SCAN": [-11.6, -9.6, -10.6, 6.8, 0.3, 6.9], "HSE06": [-11.3, -9.6, -10.4, 7.2, 1.5, 7.6], "PBEsol": [-13.3, -9.0, -13.3, 4.6, -1.5, 4.2], "DD-r²SCAN": [-11.4, -9.2, -10.5, 7.1, 0.8, 7.4]}, "relaxation_volume_Å3": {"r²SCAN": -17.6, "HSE06": -17.1, "PBEsol": -20.3, "DD-r²SCAN": -16.8}}, "hop": {"largest_moves_between_its_ends": "Si by (-1.4, 1.4, -1.4) Å, Si by (1.2, 1.4, -1.2) Å and Al by (0.7, -0.7, -0.7) Å", "barrier_eV": {"r²SCAN": 1.55, "PBEsol": 1.43, "DD-r²SCAN": 1.59}, "migration_dipole_eV": {"r²SCAN": [0.5, 2.4, 1.4, 6.8, 0.3, 6.9], "PBEsol": [0.0, 4.4, 0.0, 4.6, -1.5, 4.2], "DD-r²SCAN": [0.8, 3.0, 1.7, 7.1, 0.8, 7.4]}, "migration_volume_Å3": {"r²SCAN": 2.4, "PBEsol": 2.5, "DD-r²SCAN": 3.0}, "slopes_of_the_barrier": {"meV_per_%_of_biaxial_strain": {"(0 0 1)": {"r²SCAN": -19, "PBEsol": -44, "DD-r²SCAN": -26}, "(0 1 0)": {"r²SCAN": -1, "PBEsol": 34, "DD-r²SCAN": -2}, "(1 0 0)": {"r²SCAN": -35, "PBEsol": -44, "DD-r²SCAN": -41}}, "meV_per_%_of_strain_under_uniaxial_stress": {"[1 1 0]": {"r²SCAN": -82, "PBEsol": -66, "DD-r²SCAN": -90}, "[1 -1 0]": {"r²SCAN": 65, "PBEsol": 25, "DD-r²SCAN": 66}, "[1 0 -1]": {"r²SCAN": 3, "PBEsol": 0, "DD-r²SCAN": 8}, "[0 1 1]": {"r²SCAN": -89, "PBEsol": -69, "DD-r²SCAN": -95}, "[1 0 1]": {"r²SCAN": -4, "PBEsol": 32, "DD-r²SCAN": -9}, "[0 1 -1]": {"r²SCAN": 56, "PBEsol": 28, "DD-r²SCAN": 57}}}, "classical_rates_with_an_assumed_prefactor_of_1e13_per_s": {"at_400_°C": {"log10_of_hops_per_s": {"r²SCAN": 1.4, "PBEsol": 2.3, "DD-r²SCAN": 1.1}, "factor_at_1_GPa_of_pressure": {"r²SCAN": 0.78, "PBEsol": 0.76, "DD-r²SCAN": 0.73}, "range_of_the_methods_in_decades": 1.1}, "at_1000_°C": {"log10_of_hops_per_s": {"r²SCAN": 6.9, "PBEsol": 7.3, "DD-r²SCAN": 6.7}, "factor_at_1_GPa_of_pressure": {"r²SCAN": 0.87, "PBEsol": 0.87, "DD-r²SCAN": 0.85}, "range_of_the_methods_in_decades": 0.6}}}, "agreement_of_the_methods": "Each of the defect's volumes and slopes has 3 to 4 methods. Of the 11 that aren't close to zero, they differ on the sign of 2 (the biaxial slope for the barrier on (0 1 0) and the uniaxial slope for the barrier on [1 0 1]), and their range is a median 27% of the largest size. With r²SCAN in a supercell of 512 sites with its own shape and k-point, the migration volume is 2.2 Å³ against 2.4, which differs by 1% of the host's volume per atom. Its dipole's components change by up to 1.0 eV and its principal values by 0.9, of at most 11.6. The barrier there is 1.60 eV against 1.55, a change of 3%.", "series_in_r²SCAN": {"hydrostatic_pressure": {"volume_change_%": [-1.5, 0.0, 1.5], "pressure_GPa": [1.5, 0.0, -1.4], "lowest_form": {"change_in_formation_energy_meV": [-191, 0, 170], "mean_distance_from_Al_to_its_6_nearest_Si_Å": [2.744, 2.772, 2.8], "mean_distance_from_an_empty_site_of_Si_to_its_neighbours_less_any_that_has_left_its_site_Å": [2.178, 2.205, 2.231]}, "saddle": {"change_in_formation_energy_meV": [-171, 0, 146], "mean_distance_from_Al_to_its_4_nearest_Si_Å": [2.416, 2.427, 2.437], "mean_distance_from_an_empty_site_of_Si_to_its_neighbours_less_any_that_has_left_its_site_Å": [2.163, 2.193, 2.228]}, "barrier_eV": [1.573, 1.553, 1.528]}, "biaxial_strain_on_(0 0 1)_unless_another_is_named": {"strain_%": [-2.0, -1.0, 0.0, 1.0, 2.0], "stress_GPa": [-3.91, -1.9, 0.0, 1.78, 3.46], "volume_change_per_unit_strain": 1.27, "lowest_form": {"plane": ["(0 1 0)", "(0 1 0)", null, "(0 0 1)", "(0 0 1)"], "change_in_formation_energy_meV": [-454, -202, 0, 112, 194], "mean_distance_from_Al_to_its_6_nearest_Si_Å": [2.723, 2.747, 2.772, 2.795, 2.819], "mean_distance_from_an_empty_site_of_Si_to_its_neighbours_less_any_that_has_left_its_site_Å": [2.156, 2.181, 2.205, 2.226, 2.248]}, "saddle": {"plane": ["(0 1 0)", "(0 1 0)", null, "(1 0 0)", "(1 0 0)"], "change_in_formation_energy_meV": [-456, -184, 0, 94, 145], "mean_distance_from_Al_to_its_4_nearest_Si_Å": [2.408, 2.415, 2.427, 2.435, 2.444], "mean_distance_from_an_empty_site_of_Si_to_its_neighbours_less_any_that_has_left_its_site_Å": [2.135, 2.164, 2.193, 2.223, 2.256]}, "barrier_eV": [1.551, 1.571, 1.553, 1.534, 1.503]}, "uniaxial_stress_along_[1 1 0]_unless_another_is_named": {"strain_%": [-1.0, 0.0, 1.0], "stress_GPa": [-1.76, 0.0, 1.69], "volume_change_per_unit_strain": 0.59, "lowest_form": {"direction": ["[1 1 0]", null, "[1 -1 0]"], "change_in_formation_energy_meV": [-138, 0, -16], "mean_distance_from_Al_to_its_6_nearest_Si_Å": [2.76, 2.772, 2.781], "mean_distance_from_an_empty_site_of_Si_to_its_neighbours_less_any_that_has_left_its_site_Å": [2.199, 2.205, 2.219]}, "saddle": {"direction": ["[1 -1 0]", null, "[0 1 1]"], "change_in_formation_energy_meV": [-145, 0, -28], "mean_distance_from_Al_to_its_4_nearest_Si_Å": [2.424, 2.427, 2.432], "mean_distance_from_an_empty_site_of_Si_to_its_neighbours_less_any_that_has_left_its_site_Å": [2.183, 2.193, 2.211]}, "barrier_eV": [1.546, 1.553, 1.541]}}, "run_times": ["r²SCAN relaxation and search for lower states of the perfect supercell, in the DFT code (256 atoms): 158 s on 16 vCPUs (AMD EPYC).", "r²SCAN relaxation and search for lower states, in the DFT code (255 atoms): 1,207 s on 16 vCPUs (AMD EPYC).", "r²SCAN relaxations and searches for lower states under strain of the perfect supercell, in the DFT code, 7 runs (256 atoms): 170 to 340 s each on 16 vCPUs (AMD EPYC).", "r²SCAN relaxations and searches for lower states under strain, in the DFT code (255 atoms): 1,572 s on 16 vCPUs (AMD EPYC).", "r²SCAN saddle search and search for lower states, in the DFT code (255 atoms): 1,462 s on 16 vCPUs (AMD EPYC).", "r²SCAN saddle searches and searches for lower states under strain, in the DFT code (255 atoms): 8,520 s on 16 vCPUs (AMD EPYC).", "HSE06 relaxation and search for lower states of the perfect supercell, in the DFT code (256 atoms): 30 s on one H200.", "HSE06 relaxation and search for lower states, in the DFT code (255 atoms): 71 s on one H200.", "HSE06 saddle search and search for lower states, in the DFT code (255 atoms): 64 s on one H200.", "PBEsol relaxation and search for lower states of the perfect supercell, in the DFT code (256 atoms): 60 s on 16 vCPUs (AMD EPYC).", "PBEsol relaxation and search for lower states, in the DFT code (255 atoms): 346 s on 16 vCPUs (AMD EPYC).", "PBEsol saddle search and search for lower states, in the DFT code (255 atoms): 1,683 s on 16 vCPUs (AMD EPYC).", "DD-r²SCAN relaxation and search for lower states of the perfect supercell, in the DFT code (256 atoms): 47 s on one H200.", "DD-r²SCAN relaxation and search for lower states, in the DFT code (255 atoms): 68 s on one H200.", "DD-r²SCAN saddle search and search for lower states, in the DFT code (255 atoms): 72 s on one H200.", "r²SCAN relaxation and search for lower states of the perfect supercell, in the DFT code (512 atoms): 308 s on 32 vCPUs (AMD EPYC).", "r²SCAN relaxation and search for lower states, in the DFT code (511 atoms): 2,097 s on 32 vCPUs (AMD EPYC).", "r²SCAN saddle search and search for lower states, in the DFT code (511 atoms): 1,042 s on 32 vCPUs (AMD EPYC)."]}